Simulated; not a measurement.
{"formula": "Ba2LaTeO6", "space_group": "C2/m", "property": "orbital make-up of the electronic states", "method": {"name": "r²SCAN, with Löwdin's projections of the states", "program": "our DFT code", "known_error": "In our tests on 61 crystals, our DFT code and VASP agreed within 0.05 eV on a centre and 1 point on a share nine times in ten, but another choice of orbitals often changes a share by 10 to 60% of itself, and typically moves a centre by 0.1 eV, or by 0.3 for an early metal's d and 0.7 for a metal's p."}, "notes": ["Our DFT code projects the states on free atoms' orbitals, made orthogonal by Löwdin's method, and our own script averages over energy, so counts and shares are approximate.", "A shell's centre is the mean energy of the middle 80% of its filled states, over all its element's atoms, and its marks are the means around their 10% and 90% points. Its count includes its share of the bonds, so a formally empty shell has one too.", "What a shell has below the lowest energy that is counted, as in the 2s bands of N, O and F, is left out, so its count can be short.", "Energies are from the Fermi level, and states are counted down to −12 eV, or −17 for Ba 5p and Te 5s. A shell may have gaps between its marks, so its centre is a mean and needn't be a level. Weight in a distant band can pull a mark far out, and the centre too.", "Densities of states are of both spins, and are converged to about 5%, except beside narrow peaks and in dips. Those at the Fermi level are averaged over about 0.1 eV, so beside a steep edge they take in its tail.", "The rest of the states lies in shells that aren't named, such as most elements' outer s, or in no orbital, as between the atoms. Most metals' empty p shells aren't projected on, so their neighbours' counts and shares take in part of that weight.", "The empty d shell of Ba is projected on for the shares, and not for the counts.", "The d shells of Ba and La are wide enough to take in part of the neighbours' states, so their weight in the filled states and at the Fermi level can be too high.", "The f shell of La is empty in the free atom, so its count is mixed in from other states, and its weight in the filled states and at the Fermi level depends much on the projection.", "These states are calculated without spin–orbit coupling, which would split Ba 5p and Te 5p.", "The remaining notes are on the crystal's structure and ground state.", "Without a U, r²SCAN can turn an insulating oxide or halide with moments into a metal.", "r²SCAN can give a metal moments that are too large, or that the real one lacks, and can choose the wrong order."], "caution": "The crystal's structure or ground state is in some doubt; see the notes after the results.", "structure": {"cell": {"a": 10.652, "b": 6.162, "c": 6.232, "beta": 125.16}, "sites": [["Ba", "4i", 0.2478, 0, 0.7404], ["La", "2a", 0, 0, 0], ["Te", "2d", 0, 0.5, 0.5], ["O", "4i", 0.2687, 0, 0.1954], ["O", "8j", 0.0405, 0.2645, 0.31]], "relaxed_in": "r²SCAN", "starting_structure": "a calculated one from the Alexandria database"}, "values": {"filled_shells": {"Ba 5p": {"electrons_per_atom": 5.9, "centre_eV": -13.72, "lower_mark_eV": -13.9, "upper_mark_eV": -13.3}, "La 5d": {"electrons_per_atom": 1.3, "centre_eV": -4.95, "lower_mark_eV": -7.3, "upper_mark_eV": -2.9}, "La 4f": {"electrons_per_atom": 0.3, "centre_eV": -4.09, "lower_mark_eV": -6.2, "upper_mark_eV": -1.8}, "Te 5s": {"electrons_per_atom": 1.2, "centre_eV": -9.97, "lower_mark_eV": -13.6, "upper_mark_eV": -0.2}, "Te 5p": {"electrons_per_atom": 1.5, "centre_eV": -7.1, "lower_mark_eV": -7.5, "upper_mark_eV": -6.6}, "O 2p": {"electrons_per_atom": 5.0, "centre_eV": -4.42, "lower_mark_eV": -6.7, "upper_mark_eV": -3.4}}, "states_at_the_fermi_level_per_eV_per_atom": 0.26, "mean_states_per_eV_per_atom_in_ranges_from_the_fermi_level": {"−1.5 to 0 eV": 0.067, "−0.3 to 0 eV": 0.23, "0 to 0.3 eV": 0.22, "0 to 1.5 eV": 0.067}, "shares_at_the_fermi_level_percent": {"O 2p": 52, "Te 5s": 27, "La 5d": 6, "La 4f": 4, "Ba 5d": 1, "the rest": 9}, "states_at_the_fermi_level_per_eV_per_atom_of_its_element": {"Ba 5d": 0.019, "La 5d": 0.16, "La 4f": 0.1, "Te 5s": 0.71, "Te 5p": 0.008, "O 2p": 0.23}}, "ground_state": {"method": "r²SCAN", "program": "our DFT code", "energy_above_hull_meV_per_atom": 136, "magnetic_order": "ferromagnetic", "kind_of_order_is_decided_in_this_method": false}, "notes_on_the_results": {"notes": ["Within 1.5 eV of the Fermi level the density of states, per eV and atom and averaged over about 0.1 eV, is highest (0.27) at −0.05 eV. It stays above half of that from −0.33 to +0.42 eV. Within 1.5 eV of the Fermi level it is lowest (0.000) at +1.45 eV.", "The remaining notes are on the crystal's structure and ground state.", "The magnetic order is undecided, since no order with opposed spins was tried.", "By the formula's charges, its Te has a partly filled s shell, so in the real crystal those ions may split into two valences, and have no moments. In our tests the lowest forms of BaBiO₃, SrBiO₃ and BiO₂ had two Bi sites and no moments."]}, "run_times": {"this_property": ["Our DFT code, r²SCAN single point with density of states, 2 runs (10 atoms, 8×8×8 k-mesh, 15×15×15 k-mesh for the density of states, spin-polarised): 3.2 min each on 16 vCPUs (Intel Xeon).", "Of these, the runs added for the analysis of the shells (methods run: r²SCAN) used 51 vCPU-minutes.", "Of these, the runs added for the analysis of the Fermi level (methods run: r²SCAN) used 51 vCPU-minutes.", "A calculation may also rest on runs that weren't added for it."]}}